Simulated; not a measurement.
{"formula": "Ca3VN3", "space_group": "Cmcm", "property": "Seebeck coefficient against doping and temperature", "of": {"carriers": "electrons"}, "method": {"name": "Boltzmann equation at a constant relaxation time, on HSE06's bands with spin–orbit coupling, as our own script fitted them to its levels and r²SCAN's", "program": "The DFT code and BoltzTraP2 26.3.1"}, "notes": ["BoltzTraP2 interpolated the bands from 310 k-points that symmetry leaves distinct, and misses further points near the edges by about 2 meV.", "Each mass is that of one parabolic band with as many electrons and the same conductivity or Seebeck coefficient.", "While one sign of carrier conducts, the coefficient depends on how the relaxation time changes with energy, and not on its length. The second set of values has scattering in proportion to the density of states, which in doped crystals missed measurements by more, nearly always falling short, and sometimes had the wrong sign.", "Doping only moves the Fermi level in the static crystal's bands, which is crude at 10²¹ per cm³. Phonon drag and polarons are left out, and whether the crystal can be so doped or so heated isn't calculated."], "caution": "Some of these results are doubtful; see the notes after them.", "values": {"net_doping_per_cm3": [1e+18, 1e+19, 1e+20, 1e+21], "seebeck_coefficient_microvolt_per_K": {"300 K": [-654, -456, -262, -105], "600 K": [-745, -546, -350, -163], "900 K": [-783, -584, -386, -190]}, "seebeck_coefficient_with_scattering_by_density_of_states_microvolt_per_K": {"300 K": [-595, -397, -204, -68], "600 K": [-697, -499, -304, -137], "900 K": [-751, -553, -356, -170]}, "seebeck_coefficient_by_axis_microvolt_per_K": {"a": {"300 K": [-667, -470, -276, -109], "600 K": [-756, -558, -360, -171], "900 K": [-802, -604, -406, -212]}, "b": {"300 K": [-640, -443, -249, -91], "600 K": [-732, -534, -337, -155], "900 K": [-779, -581, -383, -191]}, "c": {"300 K": [-654, -457, -263, -106], "600 K": [-745, -547, -350, -163], "900 K": [-782, -584, -386, -189]}}, "conductivity_over_relaxation_time_1e18_per_ohm_m_s": {"300 K": [0.03, 0.3, 3.0, 27], "600 K": [0.027, 0.27, 2.7, 26], "900 K": [0.025, 0.25, 2.5, 24]}, "conductivity_over_relaxation_time_by_axis_1e18_per_ohm_m_s": {"a": {"300 K": [0.0041, 0.041, 0.41, 4.2], "600 K": [0.0041, 0.041, 0.41, 4.0], "900 K": [0.004, 0.04, 0.4, 3.9]}, "b": {"300 K": [0.0078, 0.078, 0.76, 6.1], "600 K": [0.0063, 0.063, 0.62, 5.5], "900 K": [0.0055, 0.055, 0.55, 5.1]}, "c": {"300 K": [0.079, 0.79, 7.9, 71], "600 K": [0.072, 0.72, 7.1, 68], "900 K": [0.066, 0.66, 6.5, 62]}}, "undoped_seebeck_coefficient_microvolt_per_K": {"900 K": -232}, "undoped_seebeck_coefficient_with_scattering_by_density_of_states_microvolt_per_K": {"900 K": -295}, "undoped_seebeck_coefficient_by_axis_microvolt_per_K": {"a": {"900 K": -1181}, "b": {"900 K": -1145}, "c": {"900 K": -156}}, "undoped_conductivity_over_relaxation_time_1e18_per_ohm_m_s": {"900 K": 0.0003}, "undoped_conductivity_over_relaxation_time_by_axis_1e18_per_ohm_m_s": {"a": {"900 K": 2.9e-05}, "b": {"900 K": 4.1e-05}, "c": {"900 K": 0.00084}}, "undoped_carriers_of_each_sign_per_cm3": {"900 K": 7200000000000000.0}, "fermi_level_above_the_conduction_band_bottom_eV": {"300 K": [-0.13, -0.07, -0.01, 0.09], "600 K": [-0.32, -0.2, -0.08, 0.07], "900 K": [-0.53, -0.35, -0.17, 0.03]}, "conductivity_mass_in_electron_masses": {"300 K": [0.92, 0.93, 0.93, 1.0], "600 K": [1.0, 1.0, 1.0, 1.1], "900 K": [1.1, 1.1, 1.1, 1.2]}, "seebeck_mass_in_electron_masses": {"300 K": [3.5, 3.5, 3.5, 3.8], "600 K": [3.5, 3.5, 3.5, 3.4], "900 K": [3.1, 3.1, 3.1, 2.9]}, "highest_power_factor_over_relaxation_time_1e10_W_per_m_K2_s": {"300 K": 30, "600 K": 68, "900 K": 86}, "doping_at_that_power_factor_per_cm3": {"300 K": 7e+20, "600 K": 1e+21, "900 K": 1e+21}, "seebeck_coefficient_at_that_power_factor_microvolt_per_K": {"300 K": -122, "600 K": -163, "900 K": -190}, "gap_of_these_bands_eV": 1.89}, "structure": {"cell": {"a": 8.49, "b": 10.329, "c": 5.053}, "sites": [["Ca", "4c", 0, 0.1083, 0.25], ["Ca", "8g", 0.2138, 0.3848, 0.25], ["V", "4c", 0, 0.6973, 0.25], ["N", "4c", 0, 0.8728, 0.25], ["N", "8g", 0.1928, 0.6241, 0.25]], "relaxed_in": "r²SCAN", "starting_structure": "a measured one from the Crystallography Open Database"}, "ground_state": {"method": "r²SCAN", "program": "dft", "energy_above_hull_meV_per_atom": 0, "magnetic_order": "none"}, "notes_on_the_results": {"notes": ["The bands are r²SCAN's, corrected by a fit to HSE06's own levels at 54 k-points. Near the edges the fit misses a point that is left out of it by about 8 meV, on average.", "The bands have a gap of 1.89 eV, against a gap of 1.06 eV in r²SCAN with spin–orbit coupling.", "Within 0.3 eV of their bottom, the conduction bands have minima at the zone-boundary point k = (0, 0, 0.5) (one valley, shared by 2 bands) and at a point near k = (0.27, 0, 0) (2 valleys, 0.06 eV higher). Here k is in the reciprocal axes of the conventional cell. Valleys with a barrier of under 15 meV between them count as one.", "The undoped values hang on the gap, and the coefficient above all on the assumption that electrons and holes have the same relaxation time. At 900 K they hold only for a perfect crystal, since a real one's defects can outnumber so few carriers. At 900 K the coefficient can be tens of μV/K off, since the sums count no state over 18 kT from the Fermi level. At 300 and 600 K the gap is too wide for the sums to give them.", "The values without an axis are for grains of all orientations side by side. It can conduct under 5% as well along a and along b as it does at best, so the coefficient there is of little use.", "The highest power factor is sought among the dopings of 10¹⁷ to 10²¹ per cm³ that give the coefficient the carriers' own sign, and leave the Fermi level within 0.5 eV of the gap. At 600 and 900 K it is still rising at one of those limits.", "The remaining notes are on the crystal's structure and ground state.", "At its size, the gap in r²SCAN is typically 20 to 40% too narrow, by our tests, and can be under half the real one."], "on_the_method": {"known_error": "In our only tests with gaps over 1 eV in r²SCAN, on three oxides and TiCoSb, whose gaps reach 2.2 eV, it fell short of all 14 measured coefficients, typically by a third."}}, "run_times": {"this_property": ["r²SCAN+SOC single point with band energies, 7 runs (14 atoms, 48 k-points): from 9 s (bands at 8 k-points) to 41 s (bands at 92 k-points) on 16 vCPUs (AMD EPYC), summing to 2.9 min.", "Gaussian-process model of a hybrid's correction to the bands, 4 runs: 1 to 2 s each on 4 vCPUs (AMD EPYC), summing to 7 s.", "HSE06+SOC single point with band energies, 3 runs (14 atoms, 16 k-points, light settings): from 2.2 min to 3.6 min (both of those: bands at 14 k-points) on 16 vCPUs (AMD EPYC), summing to 8.3 min.", "BoltzTraP2, band interpolation and Boltzmann transport (14 atoms, 8 bands, 310 irreducible k-points): 5 s on 4 vCPUs (AMD EPYC).", "BoltzTraP2, band interpolation and search for valleys (14 atoms, 8 bands, 310 irreducible k-points): 3 s on 4 vCPUs (AMD EPYC).", "Together these used 3.0 vCPU-hours."]}}